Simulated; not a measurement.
{"material": "Cr(110) on Sn-ended Zr₂SnC(0001) (211 MAX structure)", "family": "metal films on conducting carbides and nitrides", "design": {"metal": "Cr(110)", "substrate": "Zr2SnC(0001):Sn"}, "interface": "Cr(110) on Sn-ended Zr₂SnC(0001) (211 MAX structure)", "metal_structure": "bcc", "model": "A clean film on a clean face, at 0 K. It is strained to a common cell with at least six of its atoms to a layer, and never to a smaller one or a multiple of that, even where the two lattices match, so it usually meets the face at many different sites. The work of adhesion is the work to part them, or twice the metal's surface energy if that is less. The contact angle follows from it by the Young–Dupré equation.", "method": "r²SCAN+rVV10 with PAW at 450 eV, in our DFT code. The learned potential PET-MAD searched for the face's reconstruction and the film's placing, and DFT relaxed the lowest that it found, with the ceramic's lower half held and the film's outer layers rigid. There is no dipole correction. Each material's crystal and surface energy, and an insulator's band edges, were calculated once beforehand, and aren't among this design's timed runs.", "check_against_measurements": {"summary": "The work of adhesion was compared with published wetting, mostly read at second hand (Samsonov 1980, Xiao 1996, Nicholas 1998, Frage 2002, and others). Nearly all is of liquid drops, whose works were divided by 0.78, the median ratio of the liquids' measured tensions to the calculated surface energies. Only six pairs on these crystals were scored, too few for a verdict. Changes between Ag, Cu, Co and Ni on TiN were 0.89 J/m² off, against 1.68 for predicting none. The one change of substrate was 2.7 J/m² off, against a single doubtful angle for Co on ZrN, so the least change is supported only for a change of metal. On TiN and TiC, Ag, Cu, Co and Sn came out 0.5 to 1.2 J/m² too high. Pairs that reacted in the laboratory or were disputed were left out, though some are allowed here, such as Co on TiC. The angle was not scored, and the height is unchecked. Those six are all on the rock salt structure. Two that were found later, Cu on Mo₂C and Ag on Ti₂SnC, were missed by 0.1 and 0.2 J/m². The second was calculated to wet fully, so its value is just twice silver's surface energy. The other structures are unchecked, as are films of Sb, Bi and compounds.", "properties": {"work of adhesion": {"bar": "missed, with an error in a change of 1.30 J/m² where at most 0.45 was allowed, on 4 independent changes where 8 were needed", "least_change_taken_as_resolved": "1.5 J/m²"}}}, "warnings": ["This face's ending names its highest atoms, or an ionic crystal's highest cation, which needn't make up its whole outer plane.", "This method makes chromium far too magnetic, with 2.4 to 2.8 μB inside test films and a lattice constant of 2.945 Å in our DFT code, and 2.7 μB and 2.950 Å for the crystal in VASP, against a measured 0.62 μB and 2.884 Å (as quoted by Harris-Lee et al. 2021, arXiv:2103.02532). Held nonmagnetic, in cells of other strains, its surface energy was a quarter higher, and its work to part about 0.1 J/m² higher on three oxides and 1.0 higher on one nitride. So its values needn't be real chromium's.", "The pair was screened for reactions by a potential with no spin, which can miss this metal's."], "caution": "Some of these results are doubtful; see the notes after them.", "work_of_adhesion_J_per_m2": 3.12, "work_to_part_J_per_m2": 3.12, "work_to_part_before_sides_relax_J_per_m2": 3.26, "work_to_part_by_PET_MAD_J_per_m2": 3.29, "given_back_as_sides_relax_J_per_m2": {"film": 0.05, "ceramic": 0.09}, "contact_angle_degrees": 90, "metal_surface_energy_J_per_m2": 3.13, "ceramic_surface_energy_mean_of_both_faces_J_per_m2": 2.14, "first_layer_above_highest_ceramic_atom_angstrom": 2.4, "first_layer_to_nearest_ceramic_atom": {"Cr–Sn": {"least_angstrom": 2.61, "mean_angstrom": 2.77, "film_atoms": 8, "film_atoms_near_the_least": 8, "near_means_within_angstrom": 0.35}, "Cr–Zr": {"least_angstrom": 4.8, "mean_angstrom": 5.0, "film_atoms": 8, "film_atoms_near_the_least": 7, "near_means_within_angstrom": 0.35}, "Cr–C": {"least_angstrom": 6.04, "mean_angstrom": 6.21, "film_atoms": 8, "film_atoms_near_the_least": 7, "near_means_within_angstrom": 0.35}}, "in_the_top_angstrom_of_a_cell_of_the_bare_face": "1 Sn", "area_angstrom2": 49.0, "film_principal_strains": [0.0101, -0.0103], "angle_as_laid_between_film_shortest_in_plane_bond_and_face_shortest_repeat_degrees": 25.3, "k_mesh": [5, 3, 1], "crystals": ["Zr₂SnC is indexed in P63/mmc, with a = 3.366 Å, c = 14.620 Å, as DFT relaxed it. It started from the Materials Project's entry mp-4613, which PET-MAD relaxed first."], "structure_relaxed_by_PET_MAD": {"cell_angstrom": [[5.048, -2.915, 0.0], [1.683, 8.744, 0.0], [0.0, 0.0, 31.524]], "elements": ["Sn", "Sn", "Sn", "Sn", "Sn", "Zr", "Zr", "Zr", "Zr", "Zr", "C", "C", "C", "C", "C", "Zr", "Zr", "Zr", "Zr", "Zr", "Sn", "Sn", "Sn", "Sn", "Sn", "Zr", "Zr", "Zr", "Zr", "Zr", "C", "C", "C", "C", "C", "Zr", "Zr", "Zr", "Zr", "Zr", "Cr", "Cr", "Cr", "Cr", "Cr", "Cr", "Cr", "Cr", "Cr", "Cr", "Cr", "Cr", "Cr", "Cr", "Cr", "Cr", "Cr", "Cr", "Cr", "Cr", "Cr", "Cr", "Cr", "Cr", "Cr", "Cr", "Cr", "Cr", "Cr", "Cr", "Cr", "Cr"], "positions_angstrom": [[5.314, 0.817, 17.833], [5.084, 7.0, 17.736], [1.512, 0.847, 17.787], [3.388, 4.106, 17.788], [1.53, 6.679, 17.735], [1.684, 4.852, 15.295], [5.052, -0.972, 15.294], [3.366, 1.941, 15.336], [5.038, 4.859, 15.301], [1.676, -0.965, 15.301], [3.362, 5.834, 14.066], [1.698, 2.904, 14.073], [5.034, 2.91, 14.082], [6.725, 5.828, 14.066], [3.361, 0.011, 14.082], [5.048, 0.972, 12.826], [3.362, -1.936, 12.82], [1.683, 0.974, 12.821], [3.364, 3.886, 12.821], [1.674, 6.801, 12.819], [1.683, 4.858, 10.399], [5.048, -0.972, 10.399], [3.366, 1.943, 10.399], [5.048, 4.858, 10.399], [1.683, -0.972, 10.399], [5.047, 0.976, 7.977], [3.364, -1.939, 7.977], [1.681, 0.976, 7.977], [3.364, 3.89, 7.977], [1.681, 6.805, 7.977], [3.364, 5.834, 6.723], [1.681, 2.919, 6.723], [5.047, 2.919, 6.723], [5.047, -2.91, 6.723], [3.364, 0.004, 6.723], [1.681, 4.862, 5.5], [5.047, -0.967, 5.5], [3.364, 1.947, 5.5], [5.047, 4.862, 5.5], [1.681, -0.967, 5.5], [6.88, 4.876, 20.094], [8.931, 8.449, 19.972], [9.316, 3.269, 20.094], [6.371, 9.931, 20.263], [4.57, 3.659, 20.108], [6.652, 7.388, 19.997], [7.03, 2.213, 19.997], [9.213, 5.874, 20.108], [5.809, 2.995, 22.011], [7.912, 6.638, 21.979], [8.305, 1.489, 21.979], [5.361, 8.049, 22.01], [5.58, 5.545, 21.962], [7.674, 9.174, 21.993], [8.086, 4.057, 21.964], [10.172, 7.73, 22.026], [6.836, 4.798, 23.941], [8.939, 8.441, 23.941], [9.36, 3.34, 23.941], [6.415, 9.898, 23.941], [4.522, 3.704, 23.941], [6.626, 7.348, 23.941], [7.046, 2.247, 23.941], [9.15, 5.89, 23.941], [5.784, 2.976, 26.024], [7.888, 6.619, 26.024], [8.308, 1.518, 26.024], [5.364, 8.076, 26.024], [5.574, 5.526, 26.024], [7.677, 9.169, 26.024], [8.098, 4.069, 26.024], [10.201, 7.712, 26.024]]}, "structure_relaxed_by_DFT": {"cell_angstrom": [[5.048, -2.915, 0.0], [1.683, 8.744, 0.0], [0.0, 0.0, 31.524]], "elements": ["Sn", "Sn", "Sn", "Sn", "Sn", "Zr", "Zr", "Zr", "Zr", "Zr", "C", "C", "C", "C", "C", "Zr", "Zr", "Zr", "Zr", "Zr", "Sn", "Sn", "Sn", "Sn", "Sn", "Zr", "Zr", "Zr", "Zr", "Zr", "C", "C", "C", "C", "C", "Zr", "Zr", "Zr", "Zr", "Zr", "Cr", "Cr", "Cr", "Cr", "Cr", "Cr", "Cr", "Cr", "Cr", "Cr", "Cr", "Cr", "Cr", "Cr", "Cr", "Cr", "Cr", "Cr", "Cr", "Cr", "Cr", "Cr", "Cr", "Cr", "Cr", "Cr", "Cr", "Cr", "Cr", "Cr", "Cr", "Cr"], "positions_angstrom": [[5.215, 0.879, 17.744], [5.083, 6.952, 17.687], [1.547, 0.898, 17.742], [3.364, 4.048, 17.742], [1.572, 6.701, 17.686], [1.691, 4.853, 15.279], [5.057, -0.974, 15.28], [3.366, 1.944, 15.328], [5.034, 4.86, 15.295], [1.675, -0.959, 15.294], [3.363, 5.835, 14.045], [1.697, 2.907, 14.049], [5.04, 2.914, 14.065], [6.726, 5.831, 14.046], [3.363, 0.01, 14.065], [5.048, 0.973, 12.799], [3.364, -1.935, 12.795], [1.689, 0.971, 12.792], [3.37, 3.884, 12.792], [1.677, 6.801, 12.795], [1.683, 4.858, 10.399], [5.048, -0.972, 10.399], [3.366, 1.943, 10.399], [5.048, 4.858, 10.399], [1.683, -0.972, 10.399], [5.047, 0.976, 7.977], [3.364, -1.939, 7.977], [1.681, 0.976, 7.977], [3.364, 3.89, 7.977], [1.681, 6.805, 7.977], [3.364, 5.834, 6.723], [1.681, 2.919, 6.723], [5.047, 2.919, 6.723], [5.047, -2.91, 6.723], [3.364, 0.004, 6.723], [1.681, 4.862, 5.5], [5.047, -0.967, 5.5], [3.364, 1.947, 5.5], [5.047, 4.862, 5.5], [1.681, -0.967, 5.5], [6.871, 4.833, 20.167], [8.971, 8.424, 20.057], [9.347, 3.294, 20.166], [6.409, 9.902, 20.289], [4.566, 3.703, 20.175], [6.631, 7.377, 20.065], [7.024, 2.23, 20.065], [9.175, 5.855, 20.175], [5.807, 2.976, 22.247], [7.901, 6.623, 22.218], [8.313, 1.507, 22.218], [5.375, 8.058, 22.247], [5.592, 5.53, 22.234], [7.698, 9.159, 22.23], [8.105, 4.053, 22.234], [10.202, 7.713, 22.254], [6.847, 4.792, 24.328], [8.951, 8.435, 24.328], [9.371, 3.335, 24.328], [6.427, 9.893, 24.328], [4.534, 3.699, 24.328], [6.637, 7.342, 24.328], [7.058, 2.242, 24.328], [9.161, 5.885, 24.328], [5.796, 2.97, 26.41], [7.899, 6.614, 26.41], [8.32, 1.513, 26.41], [5.375, 8.071, 26.41], [5.585, 5.521, 26.41], [7.689, 9.164, 26.41], [8.109, 4.063, 26.41], [10.213, 7.707, 26.41]]}, "notes_on_the_results": {"warnings": ["Some of the ceramic's atoms have moments in the joined cell, so its bare slab was relaxed with spin too, from those moments. That lowered it by 0.24 J/m², with moments that ended at up to 0.23 μB. The work to part allows for this, though only roughly, since the two cells' moments needn't be arranged alike. The ceramic's surface energy doesn't."]}, "run_times": ["search of a film's placings with PET-MAD (72 atoms): 53 s on 16 vCPUs (AMD EPYC).", "r²SCAN+rVV10 relaxation of a slab in our DFT code, 7 runs (32 to 72 atoms): 20 to 1,165 s each on 16 vCPUs (AMD EPYC)."]}